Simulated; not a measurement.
{"formula": "BaAs2P", "space_group": "C2/m", "property": "spin–orbit splittings at the band edges", "method": {"name": "r²SCAN with spin–orbit coupling", "program": "dft", "known_error": "In our tests on 11 semiconductors with no atom heavier than tellurium, r²SCAN's split-off energies were typically 5% under the measured ones (in Carrier and Wei, arXiv:cond-mat/0403409), while its gaps are usually too narrow, and its spin splittings have had only one test against measurement (Sakano et al., arXiv:1205.3005)."}, "notes": ["The bands, and so the gap, were made self-consistent with spin–orbit coupling, with no atom moved.", "The crystal has an inversion, which with time reversal keeps every level twofold, so no band's spins are split.", "Coordinates of k are in the reciprocal axes of the conventional cell."], "caution": "The crystal's structure or ground state is in some doubt; see the notes after the results.", "values": {"r²SCAN_gap_without_the_coupling_eV": 0.64, "r²SCAN_gap_with_the_coupling_eV": 0.64, "valence_top_at": "near k = (0.04, 0, 0.42)", "conduction_bottom_at": "near k = (0.17, 0, −0.02)", "valence_spin_splitting_meV": 0, "valence_spin_splitting_coefficient_α_eV_Å": 0, "conduction_spin_splitting_meV": 0, "conduction_spin_splitting_coefficient_α_eV_Å": 0}, "structure": {"cell": {"a": 11.794, "b": 7.95, "c": 4.952, "beta": 113.24}, "sites": [["Ba", "4i", 0.173, 0, 0.3244], ["As", "8j", 0.0922, 0.2627, 0.7281], ["P", "4i", 0.4064, 0, 1.0011]], "relaxed_in": "r²SCAN+rVV10", "starting_structure": "a calculated one, made by putting other elements into a structure from the Materials Project or the Crystallography Open Database and relaxing it with the learned potential PET-OMat"}, "ground_state": {"method": "r²SCAN+rVV10", "program": "dft", "energy_above_hull_meV_per_atom": 11, "magnetic_order": "none"}, "notes_on_the_results": {"notes": ["Without the coupling, neither edge is a threefold level that lies clear of the other bands, so no split-off energy is given.", "The remaining notes are on the crystal's structure and ground state.", "At its size, the gap in r²SCAN+rVV10 is typically 20 to 40% too narrow, by our tests, and can be under half the real one."]}, "run_times": {"this_property": ["r²SCAN single point, 2 runs (8 atoms): 5 s (45 k-points) and 10 s (168 k-points) on 4 vCPUs (AMD EPYC).", "r²SCAN single point with band energies (8 atoms, 120 k-points, bands at 188 k-points): 13 s on 16 vCPUs (AMD EPYC).", "r²SCAN single point with band energies, 2 runs (8 atoms, 120 k-points): 31 s (bands at 15 k-points) and 36 s (bands at 29 k-points) on 4 vCPUs (Intel Xeon).", "r²SCAN+SOC single point with band energies (8 atoms, 75 k-points, with a search for the band edges over many further k-points): 14 s on 16 vCPUs (AMD EPYC).", "Together these used 13 vCPU-minutes."]}}